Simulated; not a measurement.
{"formula": "CuMg30CrO32", "space_group": "P4/mmm", "property": "relaxed structure and formation energy", "method": {"name": "r²SCAN+U (U = 1 eV on Cr)", "program": "dft", "known_error": "On oxides and halides with a U in our tests, it missed measured formation enthalpies by 0.03 eV per atom and volumes by 1% on average. Its competing phases and elements may have used any of our builds. Put on one zero, their energies agreed within 0.13 meV per atom in nine of ten, but about one magnetic run in fifty ended in another state."}, "notes": ["A learned potential took the relaxation's first steps, and DFT finished it. No distortion of lower symmetry was looked for, except any that an order of spins or orbitals brings, so the crystal may be unstable against one.", "The hull is built from a list of measured and predicted phases of these elements, in the same method. Most of those were relaxed by a learned potential and then loosely by DFT, which in a few left the potential's cell as it was.", "The energies of the metals with a U, and of O₂, F₂ and Cl₂, each have a shift that is fitted to measured formation enthalpies.", "A label such as Mg1 counts that element's sites, in the structure's order.", "The formation energy is relative to fcc Cu, hcp Mg, Cr's fitted energy and O₂'s fitted energy.", "r²SCAN binds monovalent Cu in oxides too weakly against divalent Cu and the metal, by about 0.1 eV for each Cu atom in our test against measurement. So it makes Cu₂O unstable against CuO and Cu, though the real one is stable.", "In our tests on oxides, the gap in r²SCAN with a U missed measured ones by 0.5 eV on average, and was about as often too wide as too narrow.", "r²SCAN+U can choose the wrong magnetic order, or give one to a crystal that really has none."], "caution": "Some of these results are doubtful; see the notes after them.", "structure": {"cell": {"a": 8.409, "c": 8.438}, "sites": [["Cu", "1a", 0, 0, 0], ["Mg", "1c", 0.5, 0.5, 0], ["Mg", "1d", 0.5, 0.5, 0.5], ["Mg", "2e", 0, 0.5, 0.5], ["Mg", "2f", 0, 0.5, 0], ["Mg", "4j", 0.2482, 0.2482, 0], ["Mg", "4k", 0.2507, 0.2507, 0.5], ["Mg", "8s", 0.2489, 0, 0.2455], ["Mg", "8t", 0.2497, 0.5, 0.2489], ["Cr", "1b", 0, 0, 0.5], ["O", "2g", 0, 0, 0.2664], ["O", "2h", 0.5, 0.5, 0.2514], ["O", "4i", 0, 0.5, 0.2537], ["O", "4l", 0.2609, 0, 0], ["O", "4m", 0.2437, 0, 0.5], ["O", "4n", 0.2513, 0.5, 0], ["O", "4o", 0.2489, 0.5, 0.5], ["O", "8r", 0.2494, 0.2494, 0.2506]], "relaxed_in": "r²SCAN+U (U = 1 eV on Cr)", "before_relaxation": {"source": "a calculated one from the Alexandria database", "space_group": "P4/mmm", "cell": {"a": 8.511, "c": 8.543}, "sites": [["Cu", "1a", 0, 0, 0], ["Mg", "1c", 0.5, 0.5, 0], ["Mg", "1d", 0.5, 0.5, 0.5], ["Mg", "2e", 0, 0.5, 0.5], ["Mg", "2f", 0, 0.5, 0], ["Mg", "4j", 0.2482, 0.2482, 0], ["Mg", "4k", 0.2508, 0.2508, 0.5], ["Mg", "8s", 0.2488, 0, 0.2455], ["Mg", "8t", 0.2497, 0.5, 0.2488], ["Cr", "1b", 0, 0, 0.5], ["O", "2g", 0, 0, 0.2671], ["O", "2h", 0.5, 0.5, 0.2515], ["O", "4i", 0, 0.5, 0.2539], ["O", "4l", 0.2611, 0, 0], ["O", "4m", 0.2439, 0, 0.5], ["O", "4n", 0.2513, 0.5, 0], ["O", "4o", 0.2489, 0.5, 0.5], ["O", "8r", 0.2493, 0.2493, 0.2506]]}}, "values": {"formation_energy_eV_per_atom": -2.942, "energy_above_hull_meV_per_atom": 23, "band_gap_eV": 1.2, "density_g_per_cm3": 3.78, "volume_Å3_per_atom": 9.32, "magnetic_order": "ferromagnetic", "kind_of_order_is_decided_in_this_method": false, "net_moment_μB_per_formula_unit": 3.0, "dimensions_of_bonding": 3, "is_polar": false, "nearest_neighbours_Å": {"Cr–O": 1.97, "Mg–O": 2.01, "Cu–O": 2.19}, "neighbours": {"Cu": "6 O (4 at 2.19 and 2 at 2.25 Å) [CuO₆ octahedron]", "Mg1, Mg2, Mg3, Mg4, Mg5, Mg6, Mg7 and Mg8": "6 O at 2.01 to 2.16 Å [MgO₆ octahedron, angles 84 to 98°]", "Cr": "6 O (2 at 1.97 and 4 at 2.05 Å) [CrO₆ octahedron]", "O1": "1 Cr at 1.97 Å, 4 Mg at 2.10 Å and 1 Cu at 2.25 Å", "O2, O3, O6, O7 and O8": "6 Mg at 2.08 to 2.14 Å", "O4": "5 Mg (1 at 2.01, 2 at 2.07 and 2 at 2.09 Å) and 1 Cu at 2.19 Å", "O5": "1 Cr at 2.05 Å and 5 Mg (2 at 2.11, 2 at 2.15 and 1 at 2.16 Å)"}, "shortest_distances_of_other_pairs_Å": {"Mg–Mg": 2.94, "Cu–Mg": 2.95, "Mg–Cr": 2.98}, "lowest_mixture_of_other_formulas": [{"formula": "MgO", "space_group": "Fm-3m", "share_of_atoms": 0.938, "formation_energy_eV_per_atom": -3.047, "structure_is_from": "the Materials Project"}, {"formula": "CuCrO2", "space_group": "P6_3/mmc", "share_of_atoms": 0.062, "formation_energy_eV_per_atom": -1.746, "structure_is_from": "the Materials Project"}], "energy_above_that_mixture_meV_per_atom": 23}, "notes_on_the_results": {"notes": ["Through its 6 O, Cu shares edges with 12 Mg, and corners with 4 Mg and 2 Cr. Through its 6 O, each Mg shares edges with 0 to 1 Cu, 10 to 12 Mg and 0 to 1 Cr, and corners with 0 to 2 Cu, 4 to 6 Mg (Mg–O–Mg 170 to 180°) and 0 to 2 Cr. Through its 6 O, Cr shares edges with 12 Mg, and corners with 2 Cu and 4 Mg.", "No other structure of this formula was found to lie lower.", "The magnetic order is undecided, since the lowest states are too close to rank with confidence. The spins lie 8.4 Å or more apart and hardly couple, so they would be paramagnetic at all but the lowest temperatures.", "Occupations of the d shells' natural orbitals, out of 1 for each spin, with U = 1 eV on Cr: Cr, majority 0.99 × 3, 0.36, 0.29 and minority 0.25, 0.22, 0.10 × 2, 0.09.", "Whether the band gap is direct is left open, since the calculated cell is nearly 32 copies of a smaller one, whose bands it folds together."]}, "run_times": {"relaxation_and_ground_state": ["The learned potential PET-OMat, first guess at the structure, which DFT may not use (64 atoms): 8 s on 4 vCPUs (AMD EPYC).", "r²SCAN+U single point, 11 runs (spin-polarised): from 6 s (64 atoms, 3×3×3 k-mesh, light settings) to 99 s (128 atoms, 75 k-points) on 16 vCPUs, summing to 5.0 min.", "r²SCAN+U relaxation (64 atoms, 3×3×3 k-mesh, spin-polarised, 5 steps): 22 s on 16 vCPUs (Intel Xeon).", "r²SCAN+U single point (64 atoms, 3×3×3 k-mesh, light settings): 50 s on 4 vCPUs (Intel Xeon).", "r²SCAN+U single point with band energies, 2 runs (64 atoms, 150 k-points, spin-polarised): 75 s (bands at 75 k-points) and 2.6 min (bands at 53 k-points) on 16 vCPUs.", "Together these used 2.5 vCPU-hours."]}}